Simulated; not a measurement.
{"formula": "Ti4MnRh5", "space_group": "P4/mmm", "property": "optical response and colour of a metal", "method": {"name": "r²SCAN", "program": "dft", "known_error": "In our tests on 21 metals, its reflectance near 633 nm missed the measured one by 4 percentage points in the median, but by 19 to 28 in copper, TiN and AuAl₂, and in an earlier test by 38 in VN."}, "notes": ["The spectrum is that of independent particles, without local fields or spin–orbit coupling. The free electrons' damping isn't calculated, but taken as 0.1 eV. The transitions between bands are smeared by 0.1 eV, and their lifetimes, which would smooth peaks and dips, are left out.", "A reflectance is a flat surface's at normal incidence, and the colour is that of its mirror reflection in daylight. They and ε are means over polarisations. The film is free-standing and has that mean ε, and the sunlight is AM1.5G. The sphere is far smaller than the wavelength, and a value for a range is a mean over photon energy. The dip is the lowest clear local minimum from 390 to 750 nm, and its place is only rough.", "These are the figures of the magnetic order that is given, and can change much with that order. The plasma energy and colour can be far off if the moments are false.", "The lowest plasmon is taken as the first energy at which ε₁ rises through zero with an ε₂ under 2, or under 5 if that zero is sharp. The strongest peak of energy loss can lie far higher. Over 8 eV ε₁ often grazes zero, so the plasmon can be many eV wide, and another zero could have counted. Its energy hasn't been tested against measurement.", "The remaining notes are on the crystal's structure and ground state.", "r²SCAN can give a metal moments that are too large, or that the real one lacks, and can choose the wrong order."], "caution": "The crystal's structure or ground state is in some doubt; see the notes after the results.", "structure": {"cell": {"a": 3.129, "c": 14.954}, "sites": [["Ti", "2g", 0, 0, 0.1966], ["Ti", "2g", 0, 0, 0.3999], ["Mn", "1a", 0, 0, 0], ["Rh", "1d", 0.5, 0.5, 0.5], ["Rh", "2h", 0.5, 0.5, 0.1035], ["Rh", "2h", 0.5, 0.5, 0.3001]], "relaxed_in": "r²SCAN", "starting_structure": "a calculated one from the Alexandria database"}, "values": {"unscreened_plasma_energy_of_free_electrons_eV": 4.3, "least_unscreened_plasma_energy_over_polarisations_eV": 2.26, "polarisation_of_plasmon_and_onset": "across c", "lowest_plasmon_eV": 10.68, "interband_onset_eV": null, "reflectance_percent": {"450 nm": 49, "550 nm": 46, "633 nm": 47, "650 nm": 48}, "permittivity_at_633_nm": {"ε1": 5.9, "ε2": 18}, "dip_in_reflectance": {"wavelength_nm": 580, "reflectance_percent": 46}, "interband_ε2": {"0.5 eV": 62, "0.75 eV": 34, "1 eV": 26, "1.25 eV": 23, "1.5 eV": 20, "2 eV": 17, "3 eV": 22, "5 eV": 12}, "colour_CIELAB": {"L*": 74, "a*": 1, "b*": -3, "C*": 3}, "sunlight_absorbed_by_an_opaque_piece_percent": 45, "daylight_through_a_10_nm_film_percent": 25, "width_of_hyperbolic_range_eV": 0.0, "absorption_of_a_small_sphere_in_water_um2_per_um3": {"400 to 700 nm": 9.8, "700 to 1350 nm": 6.2}, "mean_interband_ε2_from_800_to_2500_nm": 30}, "ground_state": {"method": "r²SCAN", "program": "dft", "energy_above_hull_meV_per_atom": 25, "magnetic_order": "ferromagnetic", "kind_of_order_is_decided_in_this_method": false}, "notes_on_the_results": {"notes": ["The free electrons' plasma energy is 4.30 eV (5.0 across c and 2.3 along c). The plasmon is given for light polarised across c, where the crystal conducts best. That polarisation's ε₁ first rises through zero at 1.40 eV, but with an ε₂ of 18 that is too damped to count as a plasmon. The lowest zero that is sharp, or has little loss, is the plasmon at 10.68 eV.", "Up to 8 eV, the mean ε₂ of the transitions between bands has a local peak of 25 at 3.4 eV. For light polarised across c, the ε₂ of the transitions between bands is already over 1 at 0.3 eV, the lowest energy that is looked at, so no onset is given. A clear window, in which it stays under 1 just above the plasmon, is looked for only where the plasmon lies under 5 eV.", "At 633 nm, depending on the polarisation, it reflects 46% across c and 50% along c, a contrast of 4 points.", "The absorption of a small sphere of it in water has no strong, clear peak between 0.5 and 5 eV, but rises to 39 μm² per μm³ by 5 eV. The sphere's plasmon needs ε₁ near −3.5 and a small ε₂.", "From 1.14 eV to 1.40 eV, ε₁ is negative for one polarisation and positive for another. But to count as hyperbolic it has to be larger in size than ε₂ in both, and no such range is 0.05 eV wide. Within that stretch it comes nearest at 1.24 eV, where ε is −4.4 + 21i across c and 1.2 + 31i along c.", "The remaining notes are on the crystal's structure and ground state.", "The magnetic order is undecided, since the lowest states are too close to rank with confidence."]}, "run_times": {"this_property": ["r²SCAN single point with independent-particle optics (10 atoms, 576 k-points, 288-point k-mesh for the optics, 178 bands, k·p interpolation between the k-points, spin-polarised): 4.1 min on 4 vCPUs (AMD EPYC)."]}}